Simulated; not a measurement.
{"formula": "Sc5Ti3N8", "space_group": "R-3m", "property": "relaxed structure and formation energy", "method": {"name": "r²SCAN", "program": "dft", "known_error": "On compounds other than oxides and halides in our tests, it missed measured formation enthalpies by 0.06 eV per atom and volumes by 1.6% on average. Its competing phases and elements may have used any of our builds. Put on one zero, their energies agreed within 0.13 meV per atom in nine of ten, but about one magnetic run in fifty ended in another state."}, "notes": ["A learned potential took the relaxation's first steps, and DFT finished it. No distortion of lower symmetry was looked for, except any that an order of spins or orbitals brings, so the crystal may be unstable against one.", "The hull is built from a list of measured and predicted phases of these elements, in the same method. Most of those were relaxed by a learned potential and then loosely by DFT, which in a few left the potential's cell as it was.", "In our tests the cohesive energies of 22 transition metals missed by 0.4 eV per atom on average, and a compound carries its elements' errors in proportion.", "The states at the Fermi level are averaged over about 0.1 eV.", "A label such as Sc1 counts that element's sites, in the structure's order.", "The formation energy is relative to hcp Sc (ferromagnetic in r²SCAN, unlike the real metal; the moments lower that metal by about 40 meV per Sc atom), ω-Ti (lower in r²SCAN than its usual form) and N₂ molecules.", "Our list of phases has no other structure of this formula, so none was compared."], "structure": {"cell": {"a": 6.193, "c": 15.229}, "sites": [["Sc", "3a", 0, 0, 0], ["Sc", "3b", 0, 0, 0.5], ["Sc", "9d", 0.5, 0, 0.5], ["Ti", "9e", 0.5, 0, 0], ["N", "6c", 0, 0, 0.2545], ["N", "18h", 0.1632, 0.8368, 0.5868]], "relaxed_in": "r²SCAN", "before_relaxation": {"source": "a calculated one from the Alexandria database", "space_group": "R-3m", "cell": {"a": 6.221, "c": 15.298}, "sites": [["Sc", "3a", 0, 0, 0], ["Sc", "3b", 0, 0, 0.5], ["Sc", "9d", 0.5, 0, 0.5], ["Ti", "9e", 0.5, 0, 0], ["N", "6c", 0, 0, 0.2545], ["N", "18h", 0.1632, 0.8368, 0.5868]]}}, "values": {"formation_energy_eV_per_atom": -2.091, "energy_above_hull_meV_per_atom": 4, "cohesive_energy_eV_per_atom": 6.62, "band_gap_eV": 0.0, "states_at_fermi_level_per_eV_per_atom": 0.27, "unenhanced_sommerfeld_coefficient_mJ_per_K2_per_mol_of_atoms": 0.64, "density_g_per_cm3": 4.73, "volume_Å3_per_atom": 10.54, "magnetic_order": "none", "dimensions_of_bonding": 3, "is_polar": false, "nearest_neighbours_Å": {"Ti–N": 2.15, "Sc–N": 2.19}, "neighbours": {"Sc1": "6 N at 2.19 Å, 6 Ti at 3.10 Å and 6 Sc at 3.10 Å [ScN₆ octahedron]", "Sc2": "6 N at 2.19 Å, 6 Sc at 3.10 Å and 6 Ti at 3.10 Å [ScN₆ octahedron]", "Sc3": "6 N (2 at 2.23 and 4 at 2.24 Å), 8 Sc at 3.10 Å and 4 Ti at 3.10 Å [ScN₆ octahedron]", "Ti": "6 N at 2.15 Å, 4 Ti at 3.10 Å and 8 Sc at 3.10 Å [TiN₆ octahedron]", "N1": "3 Ti at 2.15 Å and 3 Sc at 2.23 Å", "N2": "2 Ti at 2.15 Å and 4 Sc (2 at 2.19 and 2 at 2.24 Å)"}, "lowest_mixture_of_other_formulas": [{"formula": "ScTiN2", "space_group": "R-3m", "share_of_atoms": 0.625, "formation_energy_eV_per_atom": -2.065, "structure_is_from": "Alexandria"}, {"formula": "Sc5TiN6", "space_group": "C2/m", "share_of_atoms": 0.375, "formation_energy_eV_per_atom": -2.145, "structure_is_from": "Alexandria"}], "energy_above_that_mixture_meV_per_atom": 4}, "notes_on_the_results": {"notes": ["Through their 6 N, Sc1 and Sc2 each share edges with 6 Sc and 6 Ti, and corners with 6 Sc (Sc–N–Sc 177°). Through its 6 N, Sc3 shares edges with 8 Sc and 4 Ti, and corners with 6 Ti. Through its 6 N, Ti shares edges with 8 Sc and 4 Ti, and corners with 6 Sc.", "The relaxed crystal is itself among the listed phases, one from Alexandria.", "No lower state came from starting with parallel or opposed spins."]}, "run_times": {"relaxation_and_ground_state": ["The learned potential PET-MAD, first guess at the structure, which DFT may not use (16 atoms): 11 s on 4 vCPUs (AMD EPYC).", "r²SCAN single point, 6 runs (16 atoms): from 8 s (6×6×6 k-mesh, light settings) to 15 s (8×8×8 k-mesh) on 4 vCPUs (AMD EPYC), summing to 67 s.", "r²SCAN single point, 5 runs (spin-polarised, light settings): from 7 s (16 atoms, 6×6×6 k-mesh) to 34 s (32 atoms, 108 k-points) on 16 vCPUs, summing to 1.7 min.", "r²SCAN relaxation (16 atoms, 6×6×6 k-mesh, 5 steps): 8 s on 16 vCPUs (AMD EPYC).", "r²SCAN single point with band energies (16 atoms, 320 k-points, bands at 162 k-points): 12 s on 16 vCPUs (AMD EPYC).", "Together these used 38 vCPU-minutes."]}}